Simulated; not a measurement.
{"formula": "Sm3Tb5N8", "space_group": "R-3m", "property": "effective masses", "method": {"name": "r²SCAN without spin–orbit coupling or phonons, as the bare bands' conductivity masses, averaged over each edge's carriers at 300 K", "program": "Our DFT code and BoltzTraP2 26.3.1"}, "notes": ["A carrier's mass is the harmonic mean over directions.", "The distance to the next band is the least at one k-point, among the states within 0.1 eV of the edge.", "Real 4f levels, which are left out, can lie within the gap, and then take the place of a band edge.", "The remaining notes are on the crystal's structure and ground state.", "Sm and Tb are calculated as trivalent, with their 4f electrons held in the core, so those moments and levels are left out. Their PAW files are pslibrary's, regenerated with an added f projector that was set by agreement with VASP.", "Sm's empty 4f level may really lie below the conduction band, and narrow the gap."], "caution": "Some of these results are doubtful; see the notes after them.", "values": {"electron_mass_mₑ": 0.16, "electron_density_of_states_mass_mₑ": 0.43, "effective_density_of_conduction_states_at_300_K_per_cm3": 7.1e+18, "conduction_bottom_at": "Γ", "distance_to_the_next_conduction_band_eV": 0.0, "hole_mass_mₑ": 0.46, "hole_masses_by_direction_mₑ": {"in the ab plane": 0.45, "along c": 0.47}, "hole_density_of_states_mass_mₑ": 1.1, "effective_density_of_valence_states_at_300_K_per_cm3": 3e+19, "valence_top_at": "Γ", "distance_to_the_next_valence_band_eV": 0.0}, "structure": {"cell": {"a": 7.035, "c": 17.235}, "sites": [["Sm", "9d", 0.5, 0, 0.5], ["Tb", "3a", 0, 0, 0], ["Tb", "3b", 0, 0, 0.5], ["Tb", "9e", 0.5, 0, 0], ["N", "6c", 0, 0, 0.2519], ["N", "18h", 0.1654, 0.8346, 0.5846]], "relaxed_in": "r²SCAN", "starting_structure": "a calculated one from the Alexandria database"}, "ground_state": {"method": "r²SCAN", "program": "our DFT code", "energy_above_hull_meV_per_atom": 7, "magnetic_order_without_4f_moments": "none"}, "notes_on_the_results": {"notes": ["Three bands meet at the valence top, to within 5 meV.", "The gap of these bands, 0.25 eV, is well under HSE06's, 0.72, so a light band's mass is probably too light.", "The remaining notes are on the crystal's structure and ground state.", "In r²SCAN, a gap as narrow as this crystal's is often half the real one, or less."], "on_the_method": {"known_error": "These bands' gap is far from HSE06's, which our tests don't cover, and a light band's mass can then be off by a factor of two or more."}}, "run_times": {"this_property": ["Our DFT code, r²SCAN single point with band energies (16 atoms, 98 k-points, bands at 32 k-points): 26 s on 4 vCPUs (Intel Xeon).", "Our DFT code, r²SCAN single point with band energies, 5 runs (16 atoms, 98 k-points): from 11 s (bands at 110 k-points) to 22 s (bands at 320 k-points) on 16 vCPUs (Intel Xeon), summing to 86 s.", "BoltzTraP2, band interpolation and Boltzmann transport (16 atoms, 12 bands, 628 irreducible k-points): 13 s on 4 vCPUs (AMD EPYC).", "Together these used 26 vCPU-minutes."]}}